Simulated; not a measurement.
{"formula": "VWO4", "space_group": "Pna2_1", "property": "band gap and magnetic moments under pressure", "method": {"name": "r²SCAN+U (U = 1 eV on V and 3 eV on W), from cells of slightly less and more volume with the shape and atoms relaxed, at 0 K", "program": "dft", "known_error": "In our tests of r²SCAN on nine mostly stiff crystals without moments, the gap's dE/d ln V was on average 1.0 eV from the measured one and its dE/dP 7 meV per GPa, though a soft crystal's error per GPa can be many times that, and those tests say nothing of a magnet's slopes."}, "notes": ["The slopes leave out spin–orbit coupling, which can change them.", "The remaining notes are on the crystal's structure and ground state.", "The gap in r²SCAN+U may be too narrow, but a U on Mo or W can also open a gap in a crystal that is really a metal.", "The magnetic orders were compared without spin–orbit coupling, which is strong on W, and can change which is lowest.", "r²SCAN+U can choose the wrong magnetic order, or give one to a crystal that really has none."], "caution": "Some of these results are doubtful; see the notes after them.", "values": {"gap_slope_with_pressure_meV_per_GPa": -17.5, "gap_slope_with_log_volume_eV": 4.08, "least_direct_gap_slope_with_log_volume_eV": null, "log_moment_slope_with_log_volume": 0.07, "hydrostatic_bulk_modulus_GPa": 232}, "structure": {"cell": {"a": 4.9, "b": 11.558, "c": 4.509}, "sites": [["V", "4a", 0.2492, 0.1865, 0], ["W", "4a", 0.2469, 0.9278, 0.0039], ["O", "4a", 0.072, 0.0585, 0.7689], ["O", "4a", 0.077, 0.3131, 0.759], ["O", "4a", 0.0796, 0.5571, 0.7312], ["O", "4a", 0.0883, 0.8173, 0.7508]], "relaxed_in": "r²SCAN+U (U = 1 eV on V and 3 eV on W)", "starting_structure": "a calculated one from the Materials Project"}, "ground_state": {"method": "r²SCAN+U", "program": "dft", "energy_above_hull_meV_per_atom": 48, "band_gap_eV": 0.29, "band_gap_with_spin_orbit_eV": 0.35, "magnetic_order": "ferromagnetic"}, "notes_on_the_results": {"notes": ["With 1% less and more volume (steps of 0.01 in ln V), and the shape and atoms relaxed, in the same magnetic order, the pressure changes by +2.39 and −2.26 GPa, which is a bulk modulus of 232 GPa. Each 1% of volume changes a by 0.24%, b by 0.37% and c by 0.38%.", "The r²SCAN+U gap changes by −39 meV when squeezed and by +42 meV when stretched, so dE/d ln V is 4.08 eV and dE/dP is −17.5 meV per GPa.", "The least direct gap changes by −27 meV when squeezed and by +32 meV when stretched. Those make no single slope. The squeezed side alone gives a dE/d ln V of 2.67 eV and the stretched side 3.20, and neither counts as a result.", "The integral of the spin density's size, which is 0.55 μB per atom, changes by −0.07% when squeezed and by +0.07% when stretched, so d ln m/d ln V is 0.07. The net moment doesn't change.", "The remaining notes are on the crystal's structure and ground state.", "The crystal's structure is within 0.1 Å of space group Pbcn.", "The crystal's relaxation began in space group P1 with 24 atoms in the primitive cell, and ended within 0.03 Å of the higher symmetry of space group Pna2_1.", "The crystal lies 48 meV per atom above another structure of this formula, one built by analogy with a form of CrWO₄, in space group Cmmm."]}, "run_times": {"this_property": ["r²SCAN+U relaxation in a fixed cell, 7 runs (24 atoms, 144 k-points, spin-polarised): from 43 s (1 step) to 3.3 min (8 steps) on 16 vCPUs (AMD EPYC), summing to 14 min.", "r²SCAN+U single point with band energies, 3 runs (24 atoms, 144 k-points, spin-polarised): from 85 s to 1.7 min (both of those: bands at 165 k-points) on 16 vCPUs (AMD EPYC), summing to 4.7 min.", "Together these used 4.9 vCPU-hours."]}}